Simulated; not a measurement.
{"material": "amorphous Al₀.₆Hf₀.₄O₁.₂₄N₀.₃₁ on SiGe₃", "family": "amorphous insulators on silicon, germanium and other cubic channels", "design": {"channel": "SiGe3", "host": "Al", "guest": "Hf", "share": 0.4, "nitrogen": 0.2}, "what": "band alignment of amorphous Al₀.₆Hf₀.₄O₁.₂₄N₀.₃₁ and SiGe₃(001), as the mean of 10 stacks", "method": "A stack is periodic, with two abrupt interfaces on SiGe₃(001), and has no native oxide, interlayer, hydrogen or fixed charge. The insulator has just enough extra anions to take the electrons of the faces' cut bonds. The channel is an unstrained, ordered cell of eight atoms, and not a random alloy. The insulator was melted and quenched between the faces by the learned potential PET-MAD, with every mass set to 25 u, under restraints that keep the channel whole, its back bonds free of anions, the anions apart and the film unpolarised. Then r²SCAN relaxed it for up to about eight steps at one k-point, with the channel's inner planes held, and lined up the two sides by the potentials at their atoms. The insulator's edges are medians over 6 cells of the glass alone, which PET-MAD quenched and r²SCAN relaxed. They are from PBE0 with 1/ε∞ of exact exchange, in one snapshot of PET-MAD's zero-point and 300 K vibrations. The channel's edges are HSE06's at r²SCAN's lattice, with the valence edge raised as spin–orbit coupling raises r²SCAN's. The code is our DFT code, but for the channel's lattice and spin–orbit shift and the glass's ε∞, which are VASP's. The optical permittivity is from r²SCAN in VASP.", "check_against_measurements": {"summary": "This method failed its check, against internal photoemission from one group on 12 channels and photoemission from seven groups on silicon. Between channels, a change in the insulator's conduction edge over the channel's valence edge was 0.68 eV off (root mean square), where 0.5 was allowed and predicting no change gives 0.70. A change of insulator was 0.69 eV off for electrons, against 0.64, and 0.87 for holes, against 0.92. Without silica, both were about twice as far off as predicting no change. Against internal photoemission, the conduction edges of insulators other than silica lay 0.5 eV too low on silicon, on average, and 0.5 eV too high on germanium. Barriers for holes were 0.7 eV too high on average, and Al₂O₃'s and HfO₂'s on silicon 0.9 to 2.3 eV too high. Nine of the alloy channels weren't compared, SiGe among them. The channel's gap, which the barrier for electrons subtracts, is unchecked, as are the density, the permittivity and the bonds.", "properties": {}}, "caveats": ["The potential feels no long-range field, and it sets where the ions near the interface end up, and so the interface's dipole. Melting eight pairs again in r²SCAN moved their mean barriers by up to 0.7 eV, and the standard errors leave that out.", "A stack has a gap if r²SCAN gives it over 0.3 eV at its one k-point. The others are averaged in, and the mean is unsound if they are the majority.", "By our own rule, a cell is partly crystallised if its cations' strongest Bragg peak is over half a perfect crystal's. Glassy ones have 0.15 to 0.4 of it, and some lie between.", "The hybrid's gaps of these glasses can miss those of real films by about 2 eV either way. Silica's is 9.9 eV against a measured 8.9 (Afanas'ev and Stesmans, 2000)."], "percent_of_stacks_with_a_gap": 90.0, "channel_gap_ev": 0.817, "values": {"electron_barrier_ev": 2.036, "hole_barrier_ev": 2.65, "insulator_gap_ev": 5.504, "density_g_cm3": 5.978, "optical_permittivity": 3.709}, "standard_errors_of_sampling": {"electron_barrier_ev": 0.151, "hole_barrier_ev": 0.146, "insulator_gap_ev": 0.1, "density_g_cm3": 0.084, "optical_permittivity": 0.041}, "standard_deviation_between_stacks_ev": 0.426, "with_the_glass_edges_from": {"r2scan": {"electron_barrier_ev": 1.508, "hole_barrier_ev": 1.704}, "hse06": {"electron_barrier_ev": 1.772, "hole_barrier_ev": 2.331}, "dielectric_dependent_pbe0_at_rest": {"electron_barrier_ev": 2.196, "hole_barrier_ev": 2.834}}, "partly_crystallised_but_counted_with_the_rest": {"stacks": "0 of 10", "cells_of_the_glass": "0 of 6"}, "definitions": "The barrier for holes is the channel's valence edge less the insulator's, and that for electrons is the insulator's conduction edge less the channel's. By our own rule, the glass's valence edge passes over one filled level for every 20 anions, which in oxides usually puts it 0.2 to 0.7 eV under the highest, and with nitrogen can put it further. Its conduction edge passes over up to as many empty levels that are spread over fewer than ten atoms.", "run_times": ["r²SCAN and HSE06 on the channel's crystal in our DFT code (8 atoms): 227 s on 16 vCPUs (AMD EPYC).", "melt, quench and vibrations of the glass with PET-MAD, 6 runs (115 atoms): 997 to 3,422 s each on 4 vCPUs (AMD EPYC, Intel Xeon).", "r²SCAN relaxation of the glass in our DFT code, 6 runs (115 atoms): 173 to 514 s each on 16 vCPUs (AMD EPYC, Intel Xeon).", "levels of the glass in our DFT code, once with HSE06 and twice with dielectric-dependent PBE0, 6 runs (115 atoms): 279 to 672 s each on 16 vCPUs (AMD EPYC, Intel Xeon).", "melt and quench of the insulator on the channel with PET-MAD, 10 runs (242 atoms): 697 to 1,154 s each on 16 vCPUs (AMD EPYC, Intel Xeon).", "r²SCAN relaxation of the stack in our DFT code, 10 runs (242 atoms): 230 to 758 s each on 16 vCPUs (AMD EPYC, Intel Xeon)."]}